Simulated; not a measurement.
{"formula": "Zn3GaAlSe6", "space_group": "R3", "property": "point defect", "of": {"defect": "Ga vacancy"}, "method": {"name": "HSE06 supercell at one k-point, with the atoms held where r²SCAN left them after a search in PBEsol, and corrected for its size", "program": "VASP 6.6.1, with our DFT code for the band gap and the permittivities, and pydefect 0.10.1 for the correction", "known_error": "This sort of defect wasn't checked systematically, but donors' levels deeper than 0.1 eV were 0.3 eV from measured ones on average, and anion vacancies' 0.5 eV; it binds localised holes less deeply than our study in r²SCAN, by up to 2 eV in the widest gaps."}, "notes": ["Charges from +3 to −3 were calculated, in a supercell of 55 atoms whose images lie 10.2 Å apart. There, at one mean-value k-point, away from Γ, VASP relaxed 44 defect structures with PBEsol, and then, with r²SCAN, the best at each charge that the defect held. A relaxation stops, often at its first step in the second functional, once it is predicted to gain under 4 meV more in the first or 8 meV in the second, and that gain is counted. One that runs out of steps may have up to 50 meV left. The size correction (after Kumagai and Oba) uses a static permittivity of 9.0 to 9.7 by axis.", "At a charge of −1 or above, the vacancy's holes can bond the anions around it in many ways. So further starting structures brought those anions together, or moved one towards the empty site. The most promising new structures, if any, were also relaxed in r²SCAN, and count where it finds them clearly lower. A still lower one isn't ruled out.", "The remaining notes are on the crystal's structure and ground state.", "The gap in r²SCAN is typically 20 to 30% too narrow, by our tests."], "caution": "Some of these results are doubtful; see the notes after them.", "values": {"host_band_gap_eV": 2.58, "stable_charges": null, "transition_levels": [{"charges": "+1/-2", "above_valence_band_eV": null, "below_conduction_band_eV": null}, {"charges": "-2/-3", "above_valence_band_eV": 1.52, "below_conduction_band_eV": 1.06}]}, "structure": {"cell": {"a": 6.867, "c": 19.354}, "sites": [["Zn", "9b", 0.0057, 0.3154, 0], ["Ga", "3a", 0, 0, 0.1647], ["Al", "3a", 0, 0, 0.5006], ["Se", "3a", 0, 0, 0.2907], ["Se", "3a", 0, 0, 0.6261], ["Se", "3a", 0, 0, 0.9478], ["Se", "9b", 0.0005, 0.3363, 0.127]], "relaxed_in": "r²SCAN", "starting_structure": "a calculated one, made by putting other elements into a structure from the Materials Project or the Crystallography Open Database and relaxing it with the learned potential PET-OMat"}, "ground_state": {"method": "r²SCAN", "program": "our DFT code", "energy_above_hull_meV_per_atom": 22, "magnetic_order": "none"}, "notes_on_the_results": {"notes": ["VASP then ran HSE06 on four of the defect's structures and on the perfect cell, with the atoms held. Those are the states that were stable in r²SCAN or might become so, and the hybrid hasn't tested any other charge. The valence-band top is the perfect cell's highest level, moved by r²SCAN's step from its k-point to the true top, and the gap of 2.6 eV is HSE06's by our DFT code.", "As the Fermi level rises through the gap, the defect's charge seems to go from +1 to −2, then −3. (+1/−2) isn't settled: at a charge of 0, a further hole may well be held like the one before it, but this method can't show by how much. The charge of +1 may not be stable at all, since the state at a charge of −1 may lie lower. (−2/−3) lies 1.52 eV above the valence-band top and 1.06 eV below the conduction-band bottom.", "Counting from the valence-band top, the study from r²SCAN's energies, in the same gap, has (+1/−2) unsettled at 0.72 eV; (−2/−3) at 1.73 eV. That study's energy at a charge of −2 isn't plain r²SCAN's, whose self-interaction tends to spread a carrier. The trapped hole's energy is taken from its orbital, as calculated in the same structure without that carrier. Not all of that study's levels are settled.", "At a charge of −3, its 4 nearest Se (at first 2.42 Å away) move about 0.05 Å inwards. At a charge of −2, with one unpaired electron and 80% of the atoms' spin on two Se, its 4 nearest Se (at first 2.42 Å away) move by up to 0.3 Å inwards. At a charge of +1, one Se atom nearby moves 3.1 Å, into the empty site, and then has 3 Se at 2.51 to 2.67 Å.", "With self-interaction taken out, the study in r²SCAN traps a hole 1.73 eV from the valence-band top, at a charge of −2. Methods can differ by half an eV or more on such a carrier, even on one structure.", "These further numbers aren't settled. By HSE06's own states, at +1, −2 and −3, (+1/−2) lies 0.91 eV above the valence-band top.", "At a charge of +1 it has in effect become Se on Ga's site beside a vacancy of Se. No barrier to that change was calculated, so a plain vacancy may persist, with other levels. Only the nearest neighbours are listed, so longer bonds may be left out.", "HSE06 often makes so wide a gap too narrow, by a few tenths of an eV or, in the widest, by over 2 eV, so levels may lie further from one edge or both than is given, and one just inside the true gap may be missed."]}, "run_times": {"this_property": ["Our DFT code, r²SCAN single point (11 atoms, 50 k-points): 6 s on 4 vCPUs (AMD EPYC).", "Our DFT code, HSE06 single point with band energies (11 atoms, 50 k-points, bands at 2 k-points): 2.1 min on 16 vCPUs (Intel Xeon).", "Our DFT code, r²SCAN single point with band energies (11 atoms, 81 k-points, bands at 4 k-points): 8 s on 4 vCPUs (AMD EPYC).", "Our DFT code, r²SCAN DFPT Γ-point phonons, permittivity and Born charges with their ground state (11 atoms, 4×4×4 k-mesh, further k-points of its own for the field's response): 84 s on 16 vCPUs (AMD EPYC).", "pydefect, finite-size charge corrections, 61 runs: 1 to 4 s each on 4 vCPUs, summing to 2.2 min.", "Its runs, timed or not, include those on the perfect crystal, and the semilocal search for the defect's structures."]}}